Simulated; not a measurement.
{"step": "CCHCHCHCCHCHC* → CHCHCHC* + CCHCHC*", "covered_by": "O*, 6 in the cell, or 6.0 a nm²", "face": "Rh(111)", "about": "Part of a network of reactions for the thermal atomic layer deposition of Rh on itself. The slab was cut from the crystal at rev-vdW-DF2's lattice (a = 3.811 Å), and is 6.6 Å thick, with its lowest 50% of atoms held. In rev-vdW-DF2's tests of this slab with Cl, CO and an adatom, a finer k-mesh than the energies' moved an energy of adsorption by up to 0.01 eV (0.6%), a wider cell (where the site was the same) by 0.04 eV (2.1%), and more held layers by 0.06 eV (3.0%), where the percentages are of those energies' mean size. The clean slab has no moment in rev-vdW-DF2, but r²SCAN+rVV10 has a magnetic state that is 3 meV an atom lower, which isn't used.", "method": "Plane-wave PAW DFT in our DFT code. rev-vdW-DF2 made the structures and vibrations, from starts that learned potentials proposed, and r²SCAN+rVV10, optB88-vdW and RPBE are single points on those structures. optB88-vdW is close kin to rev-vdW-DF2, so their agreement shows little. RPBE has no dispersion, so it binds large fragments too weakly, to the slab and to each other. A star marks what is adsorbed. Energies are electronic, with no zero-point energy unless they say so. PET-MAD ran with D3 dispersion. The slab is Rh64, with its lowest 32 atoms held, in a cell of 1.01 nm² by 22.5 Å, with a dipole correction. Its k-mesh is 2×2 shifted for structures and 3×3 shifted for energies, which are extrapolated from a Gaussian smearing of 0.2 eV. Each energy had a search for lower electronic states. rev-vdW-DF2's also tested for a magnet, and the other methods have spin only where it found one. In a bond or a structure the slab's atoms are marked (s) and the layer's (l), and z is from the slab's highest atom under the layer alone. Atoms count as bonded within 1.22 times the sum of their covalent radii plus 0.1 Å, and hollows of different stacking aren't told apart. Wavenumbers are with the slab held still, so by the reduced mass the stretch of a bond to one of its atoms is too low, by up to about half where that atom is much the lighter. The layer is held still too, so the stretch of a heavy atom's bond to one of its light atoms can be several times too low. The layer's copies are spectators, and whatever the equation names is added to them. Every structure has that same count, which stay whole on the slab but are arranged anew, and its energy is taken against the layer alone, as its own search arranged it, which needn't be the lowest way. What is added can squeeze the spectators into the rest of a small cell, which can cost more than on a wide face at this coverage. Only a metal atom that is added, bare or in a complex, may bond to spectators, and not if one of its ligands is their like. Any other bond to one counts as another species, and so as another step. Whether such a layer would form, or last at a process's temperature, isn't tested here. Each reactant and product is at its lowest found, in a cell of its own with the whole layer.", "the_layer_alone_in_rev-vdW-DF2": {"copies_by_their_bonds": {"O to 3 Rh": 6}}, "search": "The learned potential PET-MAD began 18 scans and 40 guesses with the bonds half made, tried tops in 64 further arrangements of the spectators, and refined the lowest. DFT tried 3 of its lowest paths, and a lower one may exist. Moves between sites, of the spectators too, are taken to be faster than the step.", "known_errors": ["Against 15 barriers of small molecules on Ru, Rh, Ir and NiAl, derived from measurements (three are those of functionals that match molecular beams, one of them RPBE), the mean absolute error was 0.41 eV (46% of the mean size) in rev-vdW-DF2, 0.50 (55%) in r²SCAN+rVV10, 0.35 (39%) in optB88-vdW and 0.16 (18%) in RPBE. On average rev-vdW-DF2 put the 7 from the gas 0.56 eV (77%) too low, the 5 splittings on the surface 0.29 eV (31%) too low and the 3 recombinations 0.28 eV (22%) too high. In rev-vdW-DF2, 29 differences between them of over 0.2 eV (0.87 on average) were 58% off, and 86% had the right sign. So rev-vdW-DF2 missed our pass mark (0.2 eV and 25%, with differences under 50% off and 85% right in sign). RPBE met it. Trends between faces are barely tested. No measured case had a halogen, a precursor or a large ligand, or was on Mo or a silicide.", "That check is of clean faces. Among spectators only two values were checked, water's binding among O on Ru and CO's barrier to burning among O on Rh (with 0.44 of a layer, against the measured 0.5), and the mean absolute error was 0.18 eV (20% of the mean size) in rev-vdW-DF2, 0.33 (37%) in r²SCAN+rVV10, 0.18 (21%) in optB88-vdW and 0.27 (30%) in RPBE. These are too few for a pass.", "A lower arrangement may exist. A fragment that is no step's reactant has seldom had such a start.", "Of 161 random states and tops on covered faces, a search twice as long from another seed found one lower by over 0.1 eV for 29 (18%), by 1.12 eV at most, and only a higher one for 25. It found one for 1 of the 2 that had none.", "In 14 random cases with no spin in the narrower cells, VASP's r²SCAN+rVV10 gave the saddles' heights over their two ends within 0.008 eV of this program's on average (1.0% of their mean size), and 0.04 eV at worst."], "outcome": "The top is a saddle that was converged on DFT's forces, with a negative curvature along its mode. DFT relaxations from its two sides gave the structures before and after it. Those could stop at 0.05 eV/Å, so either may be a shelf and no true minimum.", "top_above_the_reactants_eV": {"covered": {"rev-vdW-DF2": 1.16, "r²SCAN+rVV10": 1.21, "optB88-vdW": 1.16, "RPBE": 1.1, "range": "0.11 eV, 10% of their mean size (0.05 eV without RPBE)"}, "clean": {"rev-vdW-DF2": 1.37, "r²SCAN+rVV10": 1.45, "optB88-vdW": 1.34, "RPBE": 1.23}}, "top_above_the_products_eV": {"covered": {"rev-vdW-DF2": 0.75, "r²SCAN+rVV10": 0.85, "optB88-vdW": 0.74, "RPBE": 0.8, "range": "0.11 eV, 14% of their mean size (0.11 eV without RPBE)"}, "clean": {"rev-vdW-DF2": 1.11, "r²SCAN+rVV10": 1.25, "optB88-vdW": 0.99, "RPBE": 0.99}}, "reaction_energy_eV": {"covered": {"rev-vdW-DF2": 0.41, "r²SCAN+rVV10": 0.36, "optB88-vdW": 0.42, "RPBE": 0.3, "range": "0.12 eV, 32% of their mean size (0.06 eV without RPBE)", "signs": "agree"}, "clean": {"rev-vdW-DF2": 0.26, "r²SCAN+rVV10": 0.2, "optB88-vdW": 0.35, "RPBE": 0.24}}, "rise_of_the_top_from_the_clean_face_eV": {"rev-vdW-DF2": 1.49, "r²SCAN+rVV10": 1.53, "optB88-vdW": 1.42, "RPBE": 1.63, "range": "0.21 eV, 14% of their mean size (0.11 eV without RPBE)", "signs": "agree"}, "rates": {"about": "By transition-state theory, at kT/h over the highest in free energy of the top and the two sides, with no tunnelling, diffusion or count of equivalent paths. Where two fragments meet, a constant is per site, and is to be multiplied by both coverages. The adsorbate's atoms vibrate harmonically on a rigid slab, with imaginary modes and those under 50 cm⁻¹ raised to that, which understates the entropy of what is loosely bound. They leave out the layer's own vibrations and the entropy of its arrangements.", "°C": [200, 300, 400], "forward": {"rev-vdW-DF2_zero_point_change_to_the_top_eV": -0.08, "rev-vdW-DF2_prefactor_over_the_top_at_300_°C_per_s": "8.9e+12", "log10_rate_constant_per_s": {"rev-vdW-DF2": [1.3, 3.4, 4.9], "r²SCAN+rVV10": [0.9, 3.0, 4.6], "optB88-vdW": [1.4, 3.5, 4.9], "RPBE": [2.0, 4.0, 5.4], "range": [1.1, 1.0, 0.8], "range_without_RPBE": [0.5, 0.5, 0.3]}}, "backward": {"rev-vdW-DF2_zero_point_change_to_the_top_eV": 0.0, "rev-vdW-DF2_prefactor_over_the_top_at_300_°C_per_s": "3.9e+12", "log10_rate_constant_per_s": {"rev-vdW-DF2": [4.5, 5.9, 6.9], "r²SCAN+rVV10": [3.5, 5.1, 6.2], "optB88-vdW": [4.7, 6.1, 7.0], "RPBE": [4.0, 5.5, 6.6], "range": [1.2, 1.0, 0.8], "range_without_RPBE": [1.2, 1.0, 0.8]}}}, "in_rev-vdW-DF2": {"apart": {"CCHCHCHCCHCHC*": "C to 3 Rh (×2); C to 2 Rh; C to 1 Rh (×2)", "CHCHCHC*": "C to 3 Rh; C to 1 Rh", "CCHCHC*": "C to 3 Rh (×2); C to 1 Rh (×2)"}, "along_the_path": {"before": {"eV_against_the_top_on_the_structures_mesh": -1.17, "parting_C6–C7_Å": 1.47, "bonded": "C to 3 Rh (×2); C to 2 Rh; C to 1 Rh (×2)"}, "top": {"eV_against_the_top_on_the_structures_mesh": 0.0, "parting_C6–C7_Å": 2.08, "bonded": "C to 3 Rh (×3); C to 1 Rh (×2)"}, "after": {"eV_against_the_top_on_the_structures_mesh": -0.39, "parting_C6–C7_Å": 2.79, "bonded": "C to 3 Rh (×3); C to 2 Rh; C to 1 Rh"}}, "at_the_top": {"bonds_to_the_slab_Å": {"C1–Rh(s)": [1.96, 1.99, 2.02], "C6–Rh(s)": [2.02, 2.06, 2.07], "C7–Rh(s)": [2.03], "C11–Rh(s)": [2.33], "C13–Rh(s)": [1.96, 1.97, 2.01]}, "own_bonds_Å": {"C1–C2": 1.43, "C2–C4": 1.37, "C4–C6": 1.46, "C7–C9": 1.37, "C9–C11": 1.44, "C11–C13": 1.42}, "bader_charge_e": -0.65, "bader_charges_e": {"C1": -0.29, "C2": 0.02, "C4": 0.03, "C6": -0.29, "C7": -0.14, "C9": 0.0, "C11": -0.05, "C13": -0.31}, "work_function_eV": {"the_layer_alone": 6.18, "with_it": 4.88}, "wavenumbers_cm-1": "248i 141 180 195 268 292 314 358 395 414 448 468 503 521 557 579 705 712 755 762 857 885 900 976 1055 1105 1112 1127 1188 1245 1326 1355 1414 1452 3021 3038 3047 3078 3097", "to_the_nearest_spectators_Å": ["H8–O(l) 2.48", "H12–O(l) 2.73", "C1–O(l) 3.12"], "structure_Å": "C1 0.00 0.00 1.15; C2 -0.39 0.35 2.48; H3 -0.25 -0.33 3.33; C4 -1.06 1.54 2.56; H5 -1.49 1.91 3.49; C6 -1.23 2.23 1.29; C7 -1.68 4.14 2.00; H8 -0.81 4.56 2.52; C9 -2.90 4.09 2.61; H10 -3.02 4.61 3.57; C11 -4.07 3.41 2.11; H12 -5.01 3.58 2.63; C13 -4.06 2.37 1.14; Rh(s) 1.31 -0.86 -0.02; Rh(s) -0.01 1.51 -0.15; Rh(s) -1.37 -0.81 -0.09; Rh(s) -1.36 3.85 0.02; Rh(s) -2.69 1.55 -0.01; Rh(s) -4.07 3.90 -0.17; Rh(s) -5.36 1.50 -0.03; O(l) 1.13 5.39 1.23; O(l) -6.52 5.39 1.24; O(l) -2.79 -1.39 1.25"}}, "run_times": ["a search for a fragment's layers with the learned potential PET-MAD (84 atoms): 712 s on 16 vCPUs (AMD EPYC).", "anneals by molecular dynamics, and relaxations with a learned potential, and not DFT (70 atoms): 103 s on one shared H100.", "relaxations with a learned potential, and not DFT (70 atoms): 1 s on one shared H100.", "rev-vdW-DF2 relaxation of a slab in our DFT code, 5 runs (70 atoms): 34 to 119 s each on 16 vCPUs (AMD EPYC, Intel Xeon).", "rev-vdW-DF2 single point on a slab in our DFT code, with a search for lower electronic states, 3 runs (70 to 83 atoms): 15 to 272 s each on 16 vCPUs (AMD EPYC).", "a search for a fragment's poses with the learned potential PET-MAD (77 atoms): 469 s on 16 vCPUs (AMD EPYC).", "a search for a step's saddles with the learned potential PET-MAD, 2 runs (77 to 83 atoms): 455 to 591 s each on 16 vCPUs (AMD EPYC).", "a search for a fragment's poses among spectators with the learned potential PET-MAD (83 atoms): 325 s on 16 vCPUs (AMD EPYC).", "rev-vdW-DF2 search for a saddle and its ends in our DFT code, with the learned potential PET-MAD choosing the steps (83 atoms): 846 s on 16 vCPUs (AMD EPYC).", "r²SCAN+rVV10 single point on a slab in our DFT code, with a search for lower electronic states, 2 runs (70 to 83 atoms): 138 to 150 s each on 16 vCPUs (AMD EPYC).", "optB88-vdW single point on a slab in our DFT code, with a search for lower electronic states, 2 runs (70 to 83 atoms): 54 to 65 s each on 16 vCPUs (AMD EPYC, Intel Xeon).", "RPBE single point on a slab in our DFT code, with a search for lower electronic states, 2 runs (70 to 83 atoms): 28 to 89 s each on 16 vCPUs (AMD EPYC, Intel Xeon).", "rev-vdW-DF2 force constants of an adsorbate by finite differences in our DFT code, 3 runs (83 atoms): 407 to 1,045 s each on 16 vCPUs (AMD EPYC, Intel Xeon)."]}